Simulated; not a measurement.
{"formula": "AgInSeS", "space_group": "Cc", "property": "point defect", "of": {"defect": "N on Se's site"}, "method": {"name": "r²SCAN+rVV10 supercell at one k-point, searched from several starting structures in PBEsol, corrected for its size, and set against HSE06's band edges", "program": "VASP 6.6.1, with our DFT code for the band edges and the permittivity, and pydefect 0.10.1 for the correction", "known_error": "Twenty-four acceptors' levels were 0.26 eV from measured ones on average, and mostly too deep; formation energies were 0.5 eV off for Schottky and Frenkel pairs, nearly all in halides, and a like calculation of neutral oxygen vacancies was 0.8 eV off."}, "notes": ["Charges from +1 to −1 were calculated, in a supercell of 48 atoms whose images lie 11.1 Å apart. There, at one mean-value k-point, away from Γ, VASP relaxed six defect structures with PBEsol, and then, with r²SCAN+rVV10, the best at each charge that the defect held. A relaxation stops, often at its first step in the second functional, once it is predicted to gain under 4 meV more in the first or 8 meV in the second, and that gain is counted. One that runs out of steps may have up to 50 meV left. The size correction (after Kumagai and Oba) uses a static permittivity of 10.2 to 11.0 by axis.", "N₂ is taken as no richer than at 1000 K and 1 bar, and all else is at 0 K.", "The remaining notes are on the crystal's structure and ground state.", "r²SCAN+rVV10 puts Cu's and Ag's filled d levels too high, so such a compound's gap is typically 0.6 to 1.1 eV too narrow, and can close."], "caution": "Some of these results are doubtful; see the notes after them.", "structure": {"cell": {"a": 8.453, "b": 8.481, "c": 7.111, "beta": 126.01}, "sites": [["Ag", "4a", 0, 0.1519, 0], ["In", "4a", 0.0113, 0.3753, 0.504], ["Se", "4a", 0.1328, 0.1187, 0.746], ["S", "4a", 0.1329, 0.3884, 0.2602]], "relaxed_in": "r²SCAN+rVV10", "starting_structure": "a calculated one from the Open Quantum Materials Database"}, "values": {"host_band_gap_eV": 1.22, "stable_charges": [0, -1], "transition_levels": [{"charges": "0/-1", "above_valence_band_eV": 0.48, "below_conduction_band_eV": 0.74}], "formation_energy_with_fermi_level_at_valence_band_top_eV": {"+1": 4.49, "0": 3.71, "-1": 4.19}, "formation_energy_with_fermi_level_in_mid_gap_eV": 3.58, "growth_for_these_energies": {"favours_the_defect": "most", "chemical_potentials_from_elements_at_0_K_eV": {"N": -1.03, "Se": -0.37}, "in_equilibrium_with": ["elemental Ag", "N₂ gas at 1000 K and 1 bar", "solid AgIn₅S₈ from the Materials Project", "solid AgInSe₂ from the Materials Project"]}, "unpaired_electrons": {"0": 1, "-1": 0}, "capture_of_a_carrier": {"charge_before": 0, "captures": "electron", "zero_phonon_line_eV": 0.74, "relaxation_energy_eV": 0.15, "mean_phonon_energy_meV": 34, "huang_rhys_factor": 4.5, "classical_barrier_to_nonradiative_capture_eV": 0.56, "emission_peak_if_radiative_eV": 0.58, "emission_width_at_300_K_eV": 0.22}}, "ground_state": {"method": "r²SCAN+rVV10", "program": "our DFT code", "energy_above_hull_meV_per_atom": 5, "magnetic_order": "none"}, "notes_on_the_results": {"notes": ["Aligned by the mean electrostatic potential, HSE06's valence-band top lies 0.39 eV below r²SCAN+rVV10's, and its conduction-band bottom 0.23 eV above r²SCAN+rVV10's, whose gap is 0.60 eV with the supercell's settings. Unless it is said below, a deep level stays put while those edges move, so its depth changes by that edge's shift.", "At a charge of −1, it has 2 In at 2.09 Å and 2 Ag at 2.22 Å, where Se had 2 In at 2.59 Å and 2 Ag at 2.64 to 2.70 Å, and lies 0.3 Å off the site, and one Ag atom has moved 0.8 Å towards the defect's site. At a charge of 0, with one unpaired electron and 50% of the atoms' spin on one N and one Ag, it has 2 In at 2.13 Å and 2 Ag at 2.21 Å, where Se had 2 In at 2.59 Å and 2 Ag at 2.64 to 2.70 Å, and lies 0.3 Å off the site, and one Ag atom has moved 0.8 Å towards the defect's site.", "These energies put the crystal 5 meV per atom above its competing phases of other formulas, which is within the functional's error, so it is taken as level with them, which narrows the chemical potentials' range or fixes them.", "At a charge of 0 the defect can capture an electron from the conduction-band bottom, which frees 0.74 eV. The atoms then move, by 2.4 amu^½ Å in mass-weighted distance, and give 0.15 eV to phonons, so the emission peaks at 0.58 eV. Of that relaxation, 0.07 eV is the correction for the cell's size, mostly for the ions' polarisation beyond it. The motion and its forces are only those within the cell. By the forces that set off that motion, the phonons' mean energy is 34 meV, and so the Huang–Rhys factor is 4.5. That makes the band 0.17 eV wide at half its height in the cold, and 0.22 eV at 300 K. The two states' parabolas cross 0.56 eV up, which is the classical barrier to capture without light. Any error in HSE06's gap passes into these energies. Stiff modes rule the phonons' mean energy, so the Huang–Rhys factor is a lower bound. In our tests in GaN, this method's emission peaks were 0.15 to 0.9 eV too low.", "At a charge of +1 at least one starting structure didn't settle, or rearranged the whole cell, and is left out.", "These further numbers aren't settled. At a charge of 0 the search for a trapped hole found one that is bound by 0.45 eV, but only 24% of it lies on its leading atom. The distortion that traps the hole costs 0.16 eV, so that its light would peak at 0.61 eV.", "At a charge of +1, where it isn't stable, the last carriers may be the band's own, which only so small a cell holds near the defect. Only the nearest neighbours are listed, so longer bonds may be left out."]}, "run_times": {"this_property": ["Our DFT code, r²SCAN single point, 2 runs (8 atoms): 11 s (48 k-points) and 23 s (200 k-points) on 4 vCPUs (AMD EPYC).", "Our DFT code, r²SCAN single point with band energies (8 atoms, 120 k-points, bands at 172 k-points): 20 s on 16 vCPUs (AMD EPYC).", "Our DFT code, r²SCAN single point with band energies, 2 runs (8 atoms): 12 s (100 k-points, bands at 4 k-points) and 19 s (120 k-points, bands at 5 k-points) on 4 vCPUs (AMD EPYC).", "Our DFT code, HSE06 single point with band energies (8 atoms, 75 k-points, bands at 1 k-point): 78 s on 16 vCPUs (AMD EPYC).", "Our DFT code, r²SCAN DFPT Γ-point phonons, permittivity and Born charges with their ground state (8 atoms, 200 k-points, further k-points of its own for the field's response): 2.6 min on 16 vCPUs (AMD EPYC).", "pydefect, finite-size charge corrections, 12 runs: 2 to 4 s each on 4 vCPUs, summing to 29 s.", "Its runs, timed or not, include those on the perfect crystal, and any on an element, but not those behind its hull of competing phases."]}}